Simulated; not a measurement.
{"material": "amorphous SiO₂/largely crystalline HfO₂ with an oxide layer of 50% Ge and 50% Y", "family": "dipole layers between amorphous silica and largely crystalline hafnia", "design": {"dopant": "Y", "codopant": "Ge", "share": 50}, "added_cations_1e14_per_cm2": {"Ge": 3.63, "Y": 3.63}, "method": "Learned potentials made this structure. NEP89 quenched the two films, and PET-MAD relaxed them, and then, with every mass set to 25 u, melted the middle of the stack at 5000 K, held it at 3200 K for 4.5 ps, cooled it to 1400 K in 9 ps and then to 100 K, and relaxed it. r²SCAN in our DFT code at 500 eV (PAW, Γ point, dipole correction) then relaxed it for up to 12 steps, towards 0.12 eV/Å. Atoms tagged 0 stayed where the potentials put them, and those tagged 2 moved as one body. The undoped stacks' and crystalline oxides' values were calculated beforehand in our DFT code, with the same PAW files. A threshold shift is the vacuum step of a blank, which is the same stack with a layer of HfO₂, less this stack's.", "check_against_measurements": {"summary": "This method missed its check against measured shifts twice. At first, against the stack with no layer, only three of La, Al, Y, Mg and Sc had the right sign, where four were asked. The blank was brought in after that, and Ti, Ta, Sr and three lanthanides were tried, the last with Y standing in for them in the melt. Differences between layers were then 0.32 V off (root mean square), where 0.25 was allowed and predicting no change gives 0.44. Against the blank, ten of the 11 shifts were too negative, and two of the three measured as positive weren't reproduced. The most negative shift was about twice the largest reported for it, and for the four new elements with negative measured shifts, differences were no better than predicting none. So the check supports a large change's direction, and not its size. Most measured doses are unknown, and two values are inferred from abstracts. The other elements, and the gap, thickness and energy, are unchecked.", "properties": {"threshold shift": {"bar": "missed, with differences between layers 0.32 V off, where 0.25 was allowed and predicting no change gives 0.44, and two of three measured positive shifts not reproduced", "least_change_taken_as_resolved": "0.75 V"}}}, "limits": "There is no silicon channel, gate metal or fixed charge, and the layer was put at the interface by hand. The potentials have no explicit long-range electrostatics. PET-MAD's energies favour large dipoles more than r²SCAN's do, so it probably exaggerates differences between layers. The slab's free faces can set its gap. The melt's height is fixed by an assumed volume for each oxide, which the added thickness mostly repeats.", "zero_of_the_shifts": "The blank only adds HfO₂ to HfO₂, which should shift nothing, yet its vacuum step lies 0.26 ± 0.05 V from that of the stack with no layer, for an unknown cause. So the zero of these shifts is unsure by about that much, and those from the blank were mostly more negative than the measured ones. This layer's mean shift is negative from the blank and positive from the stack with no layer, so the calculation doesn't show which way it moves a threshold.", "cells": 127, "threshold_shift_V": {"mean": -0.162, "standard_error": 0.073}, "added_thickness_angstrom": {"mean": 2.628, "standard_error": 0.023}, "slab_gap_r2SCAN_plus_HSE06_opening_eV": {"mean": 4.809, "standard_error": 0.057}, "energy_per_cation_from_crystalline_oxide_eV": {"mean": 0.096, "standard_error": 0.029}, "single_cells_shifts_V": [0.53, -1.26, -0.99, -0.87, -0.11, 1.2, 0.74, 0.26, -0.07, -0.29, -0.9, 0.44, -0.14, -1.13, 0.86, 0.62, -0.92, -0.13, -0.1, 0.49, -0.89, 1.04, -1.44, -1.14, -0.75, 0.61, 0.47, 0.24, -0.29, -0.13, -1.09, -0.15, -0.21, -1.01, 1.22, -0.47, -0.2, 0.49, 0.49, 0.33, -0.31, 1.65, -0.23, 0.33, -1.33, -0.72, 1.12, 1.7, 0.22, -1.39, 0.02, 0.49, -0.26, -1.04, -0.6, 0.42, 0.08, 0.32, 1.71, 0.69, -0.04, 0.6, 1.47, -0.49, -0.68, -0.28, -1.48, -0.16, -0.28, 0.44, 1.25, 0.71, -0.45, -0.12, -0.86, -2.0, -1.34, -1.46, 0.41, -0.45, 0.6, -0.56, 0.59, 0.28, 0.02, -0.95, -0.21, -0.87, -2.83, 0.02, -0.98, -0.1, 0.72, 0.03, 0.02, -0.5, 0.36, -1.39, -1.93, 0.42, -1.44, -0.31, -0.35, -0.33, -0.12, -1.37, -0.01, -0.08, -0.25, -0.77, -1.93, 0.11, 0.37, -0.97, 0.19, -0.84, 0.49, 1.29, 0.01, -0.44, -0.13, 0.12, 0.12, 1.06, 0.43, 0.04, -1.18], "report": "Means over 127 cells, each ± its standard error. Learned potentials melted, quenched and relaxed them, and r²SCAN relaxed their middles further.\nLeft out: 1 because the gap was under 0.2 eV.\nThreshold shift from the blank: −0.16 ± 0.07 V. Single cells scatter by 0.83 V, with quartiles of −0.76, −0.12 and +0.42 V.\nThat is a dipole of −0.06 ± 0.03 D for each added cation, counted positive where the hafnia's side is positive.\nFrom the stack with no layer, the shift would be +0.10 ± 0.08 V. The check against measurements didn't settle which zero is better. The two zeros give opposite signs here.\nFormal ionic charges on the same atoms, with no electronic screening, would give −0.74 ± 0.34 V from the blank.\nIn 4 of the cells, HSE06 at fixed atoms moves the shift by −0.03 ± 0.01 V. That isn't included.\nNo measured shift was compared for Ge.\nMeasured with Y alone, in other stacks: −0.14 V for 0.1 nm of its oxide, and −0.22 V for 0.7 nm (Zheng et al., IEEE Transactions on Electron Devices, 2022).\nGe: effective coordination number 4.1, with Ge–O bonds of 1.77 Å. Of its oxygens, 27% also bind Si and 55% Hf. Its depths have a standard deviation of 1.9 Å.\nY: effective coordination number 5.1, with Y–O bonds of 2.25 Å. Of its oxygens, 37% also bind Si and 59% Hf. Its depths have a standard deviation of 1.9 Å.\nAgainst the stack with no layer, Si–O–Si bridges change by −1.5 ± 0.2 a cell, and oxygens on just one Si by +3.1 ± 0.4. Against the blank, whose HfO₂ itself opens about two bridges, they change by +0.6 ± 0.2 and −1.0 ± 0.3.\nCells with an O–O bond: 1.\nThickness added to the stack with no layer: +2.63 ± 0.02 Å. The melt was held 2.63 Å taller, by an assumed 36.3 Å³ for each added cation with its oxygen, so this thickness mostly repeats an input.\nGap of the whole slab: 4.81 ± 0.06 eV, against 5.09 in the blank. It is r²SCAN's mean of 3.77 eV, plus the 1.04 eV that HSE06 adds in 4 of the cells.\nIn r²SCAN the highest filled state lies 95% on O, with 31% in the two unmelted outer layers. In r²SCAN the lowest empty state lies 52% on O, 30% on Hf, 11% on Ge, with 36% in the two unmelted outer layers. A state's shares are as our DFT code divides it among the atoms, and another division would give other shares.\nEnergy to take in a cation from GeO₂ (space group 136, relaxed in r²SCAN in VASP) and Y₂O₃ (space group 206, relaxed in r²SCAN in VASP): +0.10 ± 0.03 eV. It includes what the fast quench leaves in the glass.\nr²SCAN's root mean square force on the melted atoms was 0.18 eV/Å before it relaxed them. The largest force left in a cell has a median of 0.10 eV/Å, and is at most 3.61.", "run_times": ["melt and quench of 2 cells with the learned potential PET-MAD, 64 runs (166 atoms): 2,985 to 5,822 s each on 4 vCPUs (AMD EPYC, Intel Xeon).", "r²SCAN relaxation in our DFT code, 128 runs (166 atoms): 103 to 894 s each on 16 vCPUs (AMD EPYC, Intel Xeon).", "HSE06 single point in our DFT code, 4 runs (166 atoms): 470 to 863 s each on 16 vCPUs (AMD EPYC, Intel Xeon)."]}